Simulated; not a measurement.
{"formula": "Sn3Bi", "space_group": "Immm", "property": "Mössbauer parameters", "of": {"nucleus": "119Sn"}, "method": {"name": "r²SCAN+rVV10", "program": "dft", "known_error": "In our tests its isomer shifts missed 27 measured ones by 0.12 mm/s on average, and its splittings were typically a quarter off, and too large for tin(II)."}, "notes": ["The parameters are for atoms at rest. Velocities are for the γ ray of 23.87 keV. The splitting has the sign of eQVzz, for the excited level's tabulated quadrupole moment Q of −132 mb (Stone, IAEA, INDC(NDS)-0833, 2021). A site's number counts its element's sites in the structure's order.", "The isomer shift is against CaSnO₃ or SnO₂, from the density at the nucleus by a straight line that is fitted to the measured shifts of 27 sites. How well it ranks similar crystals hasn't been tested.", "Spin–orbit coupling is left out, which can move the gradients at and beside Sn and Bi. In our tests it moved some heavy elements' by next to nothing, and Bi's in Bi₂Se₃ by over half."], "structure": {"cell": {"a": 3.27, "b": 5.669, "c": 12.356}, "sites": [["Sn", "2a", 0, 0, 0], ["Sn", "4i", 0, 0, 0.2448], ["Bi", "2c", 0.5, 0.5, 0]], "relaxed_in": "r²SCAN+rVV10", "starting_structure": "a calculated one from the Alexandria database"}, "values": {"sites": {"Sn1": {"isomer_shift_mm_per_s": 2.64, "quadrupole_splitting_mm_per_s": 1.09, "Vzz_1e21_V_per_m2": -13.1, "asymmetry": 0.19, "Vzz_axis": "along c (towards a neighbouring Sn)"}, "Sn2": {"isomer_shift_mm_per_s": 2.63, "quadrupole_splitting_mm_per_s": 0.41, "Vzz_1e21_V_per_m2": -4.97, "asymmetry": 0.02, "Vzz_axis": "along c (along its bonds to Bi and Sn)"}}, "mean_isomer_shift_mm_per_s": 2.63}, "ground_state": {"method": "r²SCAN+rVV10", "program": "dft", "energy_above_hull_meV_per_atom": 98, "magnetic_order": "none"}, "notes_on_the_results": {"notes": ["By Löwdin's projections, Sn1's valence shell holds 1.61 s and 2.41 p electrons, of which the p orbital along the axis of Vzz holds 0.89 electrons, and the two across it 0.76 each on average; Sn2's valence shell holds 1.60 s and 2.39 p electrons, of which the p orbital along the axis of Vzz holds 0.82 electrons, and the two across it 0.78 each on average. These counts move charge from anions to cations, so they compare only between sites with like neighbours, and to about 0.03 electron. In our tests an imbalance of under 0.2 electron followed the gradient poorly. In a few test crystals an s electron was worth about +3.6 mm/s of shift, and a p electron −0.4.", "The remaining notes are on the crystal's structure and ground state.", "The crystal's relaxation began in space group Imm2 with 4 atoms in the primitive cell, and ended within 0.03 Å of the higher symmetry of space group Immm."]}, "run_times": {"this_property": ["r²SCAN+rVV10 single point with electric field gradients, 2 runs (4 atoms): 12 s (3,645 k-points) and 20 s (8,640 k-points) on 16 vCPUs (AMD EPYC).", "r²SCAN+rVV10 single point (4 atoms, 2,000 k-points): 18 s on 16 vCPUs (AMD EPYC).", "Together these used 13 vCPU-minutes."]}}